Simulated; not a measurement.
{"formula": "YCl3", "space_group": "P-31c", "property": "spin–orbit splittings at the band edges", "method": {"name": "r²SCAN with spin–orbit coupling", "program": "dft", "known_error": "In our tests on 11 semiconductors with no atom heavier than tellurium, r²SCAN's split-off energies were typically 5% under the measured ones (in Carrier and Wei, arXiv:cond-mat/0403409), while its gaps are usually too narrow, and its spin splittings have had only one test against measurement (Sakano et al., arXiv:1205.3005)."}, "notes": ["The bands, and so the gap, were made self-consistent with spin–orbit coupling, with no atom moved.", "The crystal has an inversion, which with time reversal keeps every level twofold, so no band's spins are split.", "The remaining notes are on the crystal's structure and ground state.", "The gap of a halide in r²SCAN+rVV10 is typically 25 to 35% too narrow, by our tests."], "values": {"r²SCAN_gap_without_the_coupling_eV": 5.17, "r²SCAN_gap_with_the_coupling_eV": 5.16, "valence_top_at": "Γ", "conduction_bottom_at": "M", "valence_spin_splitting_meV": 0, "valence_spin_splitting_coefficient_α_eV_Å": 0, "conduction_spin_splitting_meV": 0, "conduction_spin_splitting_coefficient_α_eV_Å": 0}, "structure": {"cell": {"a": 6.829, "c": 11.842}, "sites": [["Y", "2a", 0, 0, 0.25], ["Y", "2c", "1/3", "2/3", 0.25], ["Cl", "12i", 0.0254, 0.3335, 0.1259]], "relaxed_in": "r²SCAN+rVV10", "starting_structure": "a calculated one from the Open Quantum Materials Database"}, "ground_state": {"method": "r²SCAN+rVV10", "program": "dft", "energy_above_hull_meV_per_atom": 29, "magnetic_order": "none"}, "notes_on_the_results": {"notes": ["Without the coupling, neither edge is a threefold level that lies clear of the other bands, so no split-off energy is given.", "The remaining notes are on the crystal's structure and ground state.", "The crystal lies 29 meV per atom above another structure of this formula, one from our own calculations in space group Cmcm."]}, "run_times": {"this_property": ["r²SCAN single point, 2 runs (16 atoms): 11 s (32 k-points) and 19 s (96 k-points) on 4 vCPUs (Intel Xeon).", "r²SCAN single point with band energies, 3 runs (16 atoms, 32 k-points): from 20 s (bands at 15 k-points) to 25 s (bands at 12 k-points) on 4 vCPUs (Intel Xeon), summing to 68 s.", "r²SCAN+SOC single point with band energies (16 atoms, 32 k-points, with a search for the band edges over many further k-points): 12 s on 16 vCPUs (Intel Xeon).", "Together these used 9.7 vCPU-minutes."]}}